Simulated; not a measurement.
{"formula": "HfP2", "space_group": "Pnma", "property": "Seebeck coefficient against doping and temperature", "of": {"carriers": "holes"}, "method": {"name": "Boltzmann equation at a constant relaxation time, on r²SCAN's bands with spin–orbit coupling", "program": "The DFT code and BoltzTraP2 26.3.1", "known_error": "In our tests on six undoped semimetals at 300 K, it had the wrong sign in four, and missed the measured coefficients by 9 to 177 μV/K. In later tests with the DFT code on ScAs and WSi₂, whose bands overlap by over 1 eV, it had the right signs, and missed their small coefficients by up to 7 μV/K. Our only test on a doped crystal whose bands overlap by over 0.1 eV in r²SCAN was Cu₃SbSe₄, which is really a semiconductor, and there it missed measured coefficients by up to 340 μV/K. Our checks add no k-points between the lines that a note describes, so a value can occasionally be off by several times what they show, above all where many bands cross near an edge, as in a supercell."}, "notes": ["Each mass is that of one parabolic band with as many holes and the same conductivity or Seebeck coefficient. Those are of the holes alone, and count the undoped crystal's own among them.", "The values without an axis are for grains of all orientations side by side.", "While one sign of carrier conducts, the coefficient depends on how the relaxation time changes with energy, and not on its length. The second set of values has scattering in proportion to the density of states, which in doped crystals missed measurements by more, nearly always falling short, and sometimes had the wrong sign. Among undoped semimetals it had the measured sign in CoSi, NbP, NbAs, TaAs and ScAs, but on r²SCAN's bands not in Fe₂VAl.", "Doping only moves the Fermi level in the static crystal's bands, which is crude at 10²¹ per cm³. Phonon drag and polarons are left out, and whether the crystal can be so doped or so heated isn't calculated.", "The remaining notes are on the crystal's structure and ground state.", "A real form can lie above another if it is made at high pressure or temperature. DFT can also misrank two forms, as r²SCAN puts rutile above anatase, and hcp Co above bcc."], "caution": "Some of these results are doubtful; see the notes after them.", "structure": {"cell": {"a": 6.474, "b": 3.506, "c": 8.672}, "sites": [["Hf", "4c", 0.2207, 0.25, 0.1634], ["P", "4c", 0.0932, 0.25, 0.8558], ["P", "4c", 0.1088, 0.25, 0.4607]], "relaxed_in": "r²SCAN", "starting_structure": "a calculated one from the Materials Project"}, "values": {"net_doping_per_cm3": [1e+18, 1e+19, 1e+20, 1e+21], "seebeck_coefficient_microvolt_per_K": {"300 K": [1, 1, 1, -1], "600 K": [-3, -2, -2, 3], "900 K": [-9, -8, -7, 7]}, "seebeck_coefficient_with_scattering_by_density_of_states_microvolt_per_K": {"300 K": [14, 14, 13, 5], "600 K": [13, 13, 13, 18], "900 K": [17, 17, 18, 23]}, "seebeck_coefficient_by_axis_microvolt_per_K": {"a": {"300 K": [-19, -19, -20, -36], "600 K": [-36, -37, -39, -49], "900 K": [-50, -50, -52, -50]}, "b": {"300 K": [29, 29, 27, 11], "600 K": [39, 39, 39, 25], "900 K": [36, 36, 38, 36]}, "c": {"300 K": [-5, -5, -4, 11], "600 K": [-7, -7, -5, 15], "900 K": [-8, -8, -6, 14]}}, "conductivity_over_relaxation_time_1e18_per_ohm_m_s": {"300 K": [86, 86, 86, 84], "600 K": [86, 86, 86, 86], "900 K": [88, 88, 88, 88]}, "conductivity_over_relaxation_time_by_axis_1e18_per_ohm_m_s": {"a": {"300 K": [120, 120, 110, 64], "600 K": [120, 110, 110, 69], "900 K": [110, 110, 110, 75]}, "b": {"300 K": [96, 97, 100, 140], "600 K": [99, 99, 100, 140], "900 K": [110, 110, 110, 140]}, "c": {"300 K": [42, 42, 42, 46], "600 K": [44, 44, 44, 47], "900 K": [46, 46, 46, 48]}}, "undoped_seebeck_coefficient_microvolt_per_K": {"300 K": 1, "600 K": -3, "900 K": -9}, "undoped_seebeck_coefficient_with_scattering_by_density_of_states_microvolt_per_K": {"300 K": 14, "600 K": 13, "900 K": 17}, "undoped_seebeck_coefficient_by_axis_microvolt_per_K": {"a": {"300 K": -19, "600 K": -36, "900 K": -50}, "b": {"300 K": 29, "600 K": 39, "900 K": 36}, "c": {"300 K": -5, "600 K": -7, "900 K": -9}}, "undoped_conductivity_over_relaxation_time_1e18_per_ohm_m_s": {"300 K": 86, "600 K": 86, "900 K": 88}, "undoped_conductivity_over_relaxation_time_by_axis_1e18_per_ohm_m_s": {"a": {"300 K": 120, "600 K": 120, "900 K": 110}, "b": {"300 K": 96, "600 K": 99, "900 K": 110}, "c": {"300 K": 42, "600 K": 44, "900 K": 46}}, "undoped_carriers_of_each_sign_per_cm3": {"300 K": 4.4e+20, "600 K": 4.9e+20, "900 K": 5.7e+20}, "fermi_level_below_the_valence_band_top_eV": {"300 K": [0.24, 0.24, 0.26, 0.4], "600 K": [0.25, 0.25, 0.26, 0.4], "900 K": [0.25, 0.25, 0.27, 0.4]}, "conductivity_mass_in_electron_masses": {"300 K": [0.25, 0.25, 0.26, 0.39], "600 K": [0.28, 0.28, 0.29, 0.41], "900 K": [0.32, 0.32, 0.33, 0.44]}, "seebeck_mass_in_electron_masses": {"300 K": [0.59, 0.59, 0.57, 0.43], "600 K": [0.59, 0.59, 0.58, 0.49], "900 K": [0.6, 0.6, 0.59, 0.54]}, "highest_power_factor_over_relaxation_time_1e10_W_per_m_K2_s": {"300 K": null, "600 K": null, "900 K": 0.46}, "doping_at_that_power_factor_per_cm3": {"300 K": null, "600 K": null, "900 K": 1e+21}, "seebeck_coefficient_at_that_power_factor_microvolt_per_K": {"300 K": null, "600 K": null, "900 K": 7}, "overlap_of_these_bands_eV": 0.47}, "ground_state": {"method": "r²SCAN", "program": "dft", "energy_above_hull_meV_per_atom": 6, "magnetic_order": "none"}, "notes_on_the_results": {"notes": ["The undoped crystal's own electrons and holes change the coefficient by 10 μV/K or more up to 10²¹ per cm³ at 300 K, up to 10²¹ at 600 K and up to 10²¹ at 900 K, and the second set's often at heavier doping and lower temperature too. Those values, of which some even have their sign reversed, hang on the overlap, and on giving electrons and holes the same relaxation time. r²SCAN can close a real gap. HSE06 gives these bands no gap.", "The bands have an overlap of 0.47 eV, against an overlap of 0.49 eV without spin–orbit coupling. A narrow gap or an overlap can change much with the method, and these results with it.", "Within 0.3 eV of their top, the valence bands have maxima at a point near k = (0.35, 0, 0.02) (2 valleys) and at the zone-boundary point k = (0.5, 0, 0.5) (one valley, shared by 2 bands, 0.22 eV lower). Here k is in the reciprocal axes of the conventional cell. Valleys with a barrier of under 15 meV between them count as one. Where two bands cross, the interpolation can make the crossing look like a valley.", "The sums count the calculated bands' states within 1.2 eV of the band edges, with BoltzTraP2's limit on the Fermi function's argument (fd._FD_XMAX) set to 60. For the second set, our script finds the mean squared velocity at each energy in bins of 0.005 meV, on up to eight randomly shifted k-meshes.", "BoltzTraP2 interpolated the bands from 1,644 k-points that symmetry leaves distinct, and misses further points near the edges by about 2 meV. The crystal's lattice planes lie up to 8.7 Å apart, so each k-point near a band edge was put on a line of 12 across the zone, at right angles to those planes. As a check, the sums were repeated with lines of half as many, and with a Fourier series that is smoother from one line to the next, and on a coarser mesh of the interpolated bands, each time with other random shifts. That changes the given tables of Seebeck coefficients and conductivities by 4% or less, with a coefficient's size taken as at least 86 μV/K and at most 500. Any that it changes by over 5%, or doesn't give, is null, as is an axis's coefficient wherever its conductivity is. So is any mass or power factor that rests on one, or itself changes by over 10%, or whose best doping isn't settled.", "If the real crystal has a gap, even HSE06 may leave it too narrow or closed, since the structure was relaxed without one, which can move the bonds that set it.", "The undoped values hang on the overlap, and the coefficient above all on the assumption that electrons and holes have the same relaxation time. At 600 and 900 K the two sets disagree even in its sign, so the bands alone don't settle it.", "The highest power factor is sought among the dopings of 10¹⁷ to 10²¹ per cm³ that give the coefficient the carriers' own sign, and leave the Fermi level within 0.5 eV of the overlap. At 900 K it is still rising at one of those limits. At 900 K its coefficient is under 100 μV/K in size, so the carriers' own conduction of heat would leave a poor thermoelectric.", "The remaining notes are on the crystal's structure and ground state.", "The crystal lies 6 meV per atom above another structure of this formula, one from Alexandria in space group I4/mcm."]}, "run_times": {"this_property": ["r²SCAN+SOC single point with band energies, 10 runs (12 atoms, 270 k-points): from 32 s (bands at 46 k-points) to 2.6 min (bands at 243 k-points) on 16 vCPUs, summing to 12 min.", "BoltzTraP2, band interpolation and Boltzmann transport, 4 runs (12 atoms, 13 bands): from 35 s to 1.8 min (both of those: 1,644 irreducible k-points) on 4 vCPUs (Intel Xeon), summing to 4.5 min.", "BoltzTraP2, band interpolation and search for valleys (12 atoms, 13 bands, 680 irreducible k-points): 18 s on 4 vCPUs (AMD EPYC).", "Together these used 3.6 vCPU-hours."]}}